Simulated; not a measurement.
{"formula": "KAlTe2", "space_group": "C2/c", "property": "orbital make-up of the electronic states", "method": {"name": "r²SCAN+rVV10, with Löwdin's projections of the states", "program": "our DFT code", "known_error": "In our tests on 61 crystals, our DFT code and VASP agreed within 0.05 eV on a centre and 1 point on a share nine times in ten, but another choice of orbitals often changes a share by 10 to 60% of itself, and typically moves a centre by 0.1 eV, or by 0.3 for an early metal's d and 0.7 for a metal's p."}, "notes": ["Our DFT code projects the states on free atoms' orbitals, made orthogonal by Löwdin's method, and our own script averages over energy, so counts and shares are approximate.", "A shell's centre is the mean energy of the middle 80% of its filled states, over all its element's atoms, and its marks are the means around their 10% and 90% points. Its count includes its share of the bonds, so a formally empty shell has one too.", "Energies are from the valence-band top, and states are counted down to −17 eV. A shell may have gaps between its marks, so its centre is a mean and needn't be a level. Weight in a distant band can pull a mark far out, and the centre too.", "The shares of the highest filled and the lowest empty state are means over any states that are degenerate with them. Those within 0.3 eV can differ, since a flatter band nearby can outweigh that state.", "These states are calculated without spin–orbit coupling, which would split Te 5p.", "The remaining notes are on the crystal's structure and ground state.", "A real form can lie above another if it is made at high pressure or temperature. DFT can also misrank two forms, as r²SCAN puts rutile above anatase, and hcp Co above bcc.", "The gap in r²SCAN+rVV10 is typically 20 to 30% too narrow, by our tests."], "caution": "Some of these results are doubtful; see the notes after them.", "structure": {"cell": {"a": 11.81, "b": 11.813, "c": 16.384, "beta": 100.34}, "sites": [["K", "8f", 0.0343, 0.1864, 0.3884], ["K", "8f", 0.2174, 0.4373, 0.1177], ["Al", "8f", 0.101, 0.1892, 0.6597], ["Al", "8f", 0.1461, 0.4364, 0.8397], ["Te", "4e", 0, 0.4277, 0.25], ["Te", "4e", 0, 0.9463, 0.25], ["Te", "8f", 0.0479, 0.3129, 0.9399], ["Te", "8f", 0.2032, 0.0622, 0.5627], ["Te", "8f", 0.2407, 0.1873, 0.2503]], "relaxed_in": "r²SCAN+rVV10", "starting_structure": "a calculated one from the Materials Project"}, "values": {"filled_shells": {"K 3p": {"electrons_per_atom": 6.0, "centre_eV": -13.84, "lower_mark_eV": -14.0, "upper_mark_eV": -13.7}, "Al 3p": {"electrons_per_atom": 1.8, "centre_eV": null, "lower_mark_eV": null, "upper_mark_eV": -1.4}, "Te 5s": {"electrons_per_atom": 1.7, "centre_eV": -10.4, "lower_mark_eV": -11.0, "upper_mark_eV": -7.3}, "Te 5p": {"electrons_per_atom": 4.7, "centre_eV": -1.66, "lower_mark_eV": -4.0, "upper_mark_eV": -0.4}}, "shares_within_0.3_eV_of_the_valence_band_top_percent": {"Te 5p": 97, "Al 3p": 1, "the rest": 2}, "shares_within_0.3_eV_of_the_conduction_band_bottom_percent": {"Al 3p": 21, "Te 5p": 20, "Te 5s": 10, "the rest": 50}, "shares_of_the_highest_filled_state_percent": {"Te 5p": 97, "the rest": 2}, "shares_of_the_lowest_empty_state_percent": {"Te 5p": 23, "Te 5s": 7, "Al 3p": 3, "the rest": 66}}, "ground_state": {"method": "r²SCAN+rVV10", "program": "our DFT code", "energy_above_hull_meV_per_atom": 10, "magnetic_order": "none"}, "notes_on_the_results": {"notes": ["Part of Al 3p lies far down, among the s bands, which pull its lower mark down to −10.5 eV, and can pull its centre too, which comes out at −4.45 eV, so neither is given as a value.", "The highest energy at which K 3p holds most of the states is −13.68 eV, and the next band begins 2.25 eV above that.", "The rest of the states lies in shells that aren't named, such as most elements' outer s, or in no orbital, as between the atoms. At the conduction-band bottom it is so large that the named shells are a poor description. Most metals' empty p shells aren't projected on, so their neighbours' counts and shares take in part of that weight.", "The remaining notes are on the crystal's structure and ground state.", "The crystal lies 10 meV per atom above another structure of this formula, one from the Materials Project in space group I4/mcm."]}, "run_times": {"this_property": ["Our DFT code, r²SCAN+rVV10 single point with density of states (32 atoms, 3×3×3 k-mesh, 196-point k-mesh for the density of states): 2.8 min on 16 vCPUs (AMD EPYC)."]}}